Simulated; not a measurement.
{"step": "CH3* → CH2* + H*", "covered_by": "CH3*, 6 in the cell, or 6.0 a nm²", "face": "Rh(111)", "about": "Part of a network of reactions for the thermal atomic layer deposition of Rh on itself. The slab was cut from the crystal at rev-vdW-DF2's lattice (a = 3.811 Å), and is 6.6 Å thick, with its lowest 50% of atoms held. In rev-vdW-DF2's tests of this slab with Cl, CO and an adatom, a finer k-mesh than the energies' moved an energy of adsorption by up to 0.01 eV (0.6%), a wider cell (where the site was the same) by 0.04 eV (2.1%), and more held layers by 0.06 eV (3.0%), where the percentages are of those energies' mean size. The clean slab has no moment in rev-vdW-DF2, but r²SCAN+rVV10 has a magnetic state that is 3 meV an atom lower, which isn't used.", "method": "Plane-wave PAW DFT in our DFT code. rev-vdW-DF2 made the structures and vibrations, from starts that learned potentials proposed, and r²SCAN+rVV10, optB88-vdW and RPBE are single points on those structures. optB88-vdW is close kin to rev-vdW-DF2, so their agreement shows little. RPBE has no dispersion, so it binds large fragments too weakly, to the slab and to each other. A star marks what is adsorbed. Energies are electronic, with no zero-point energy unless they say so. PET-MAD ran with D3 dispersion. The slab is Rh64, with its lowest 32 atoms held, in a cell of 1.01 nm² by 22.5 Å, with a dipole correction. Its k-mesh is 2×2 shifted for structures and 3×3 shifted for energies, which are extrapolated from a Gaussian smearing of 0.2 eV. Each energy had a search for lower electronic states. rev-vdW-DF2's also tested for a magnet, and the other methods have spin only where it found one. In a bond or a structure the slab's atoms are marked (s) and the layer's (l), and z is from the slab's highest atom under the layer alone. Atoms count as bonded within 1.22 times the sum of their covalent radii plus 0.1 Å, and hollows of different stacking aren't told apart. Wavenumbers are with the slab held still, so by the reduced mass the stretch of a bond to one of its atoms is too low, by up to about half where that atom is much the lighter. The layer is held still too, so the stretch of a heavy atom's bond to one of its light atoms can be several times too low. The layer's copies are spectators, and whatever the equation names is added to them. Every structure has that same count, which stay whole on the slab but are arranged anew, and its energy is taken against the layer alone, as its own search arranged it, which needn't be the lowest way. What is added can squeeze the spectators into the rest of a small cell, which can cost more than on a wide face at this coverage. Only a metal atom that is added, bare or in a complex, may bond to spectators, and not if one of its ligands is their like. Any other bond to one counts as another species, and so as another step. Whether such a layer would form, or last at a process's temperature, isn't tested here. Each reactant and product is at its lowest found, in a cell of its own with the whole layer.", "the_layer_alone_in_rev-vdW-DF2": {"copies_by_their_bonds": {"C to 1 Rh": 3, "C to 3 Rh": 3}}, "search": "The learned potential PET-MAD began 18 scans and 40 guesses with the bonds half made, tried tops in 64 further arrangements of the spectators, and refined the lowest. DFT tried 3 of its lowest paths, and a lower one may exist. Moves between sites, of the spectators too, are taken to be faster than the step.", "known_errors": ["Against 15 barriers of small molecules on Ru, Rh, Ir and NiAl, derived from measurements (three are those of functionals that match molecular beams, one of them RPBE), the mean absolute error was 0.41 eV (46% of the mean size) in rev-vdW-DF2, 0.50 (55%) in r²SCAN+rVV10, 0.35 (39%) in optB88-vdW and 0.16 (18%) in RPBE. On average rev-vdW-DF2 put the 7 from the gas 0.56 eV (77%) too low, the 5 splittings on the surface 0.29 eV (31%) too low and the 3 recombinations 0.28 eV (22%) too high. In rev-vdW-DF2, 29 differences between them of over 0.2 eV (0.87 on average) were 58% off, and 86% had the right sign. So rev-vdW-DF2 missed our pass mark (0.2 eV and 25%, with differences under 50% off and 85% right in sign). RPBE met it. Trends between faces are barely tested. No measured case had a halogen, a precursor or a large ligand, or was on Mo or a silicide.", "That check is of clean faces. Among spectators only two values were checked, water's binding among O on Ru and CO's barrier to burning among O on Rh (with 0.44 of a layer, against the measured 0.5), and the mean absolute error was 0.18 eV (20% of the mean size) in rev-vdW-DF2, 0.33 (37%) in r²SCAN+rVV10, 0.18 (21%) in optB88-vdW and 0.27 (30%) in RPBE. These are too few for a pass.", "A lower arrangement may exist. A fragment that is no step's reactant has seldom had such a start.", "Of 161 random states and tops on covered faces, a search twice as long from another seed found one lower by over 0.1 eV for 29 (18%), by 1.12 eV at most, and only a higher one for 25. It found one for 1 of the 2 that had none.", "In 14 random cases with no spin in the narrower cells, VASP's r²SCAN+rVV10 gave the saddles' heights over their two ends within 0.008 eV of this program's on average (1.0% of their mean size), and 0.04 eV at worst."], "outcome": "The top is a saddle that was converged on DFT's forces, with a negative curvature along its mode. DFT relaxations from its two sides gave the structures before and after it. Those could stop at 0.05 eV/Å, so either may be a shelf and no true minimum.", "top_above_the_reactants_eV": {"covered": {"rev-vdW-DF2": 0.41, "r²SCAN+rVV10": 0.5, "optB88-vdW": 0.27, "RPBE": 0.23, "range": "0.27 eV, 77% of their mean size (0.23 eV without RPBE)"}, "clean": {"rev-vdW-DF2": 0.41, "r²SCAN+rVV10": 0.41, "optB88-vdW": 0.46, "RPBE": 0.44}}, "top_above_the_products_eV": {"covered": {"rev-vdW-DF2": 0.56, "r²SCAN+rVV10": 0.59, "optB88-vdW": 0.53, "RPBE": 0.5, "range": "0.09 eV, 17% of their mean size (0.06 eV without RPBE)"}, "clean": {"rev-vdW-DF2": 0.59, "r²SCAN+rVV10": 0.64, "optB88-vdW": 0.58, "RPBE": 0.58}}, "reaction_energy_eV": {"covered": {"rev-vdW-DF2": -0.15, "r²SCAN+rVV10": -0.09, "optB88-vdW": -0.26, "RPBE": -0.27, "range": "0.18 eV, 94% of their mean size (0.17 eV without RPBE)", "signs": "agree"}, "clean": {"rev-vdW-DF2": -0.18, "r²SCAN+rVV10": -0.23, "optB88-vdW": -0.12, "RPBE": -0.14}}, "rise_of_the_top_from_the_clean_face_eV": {"rev-vdW-DF2": 0.17, "r²SCAN+rVV10": 0.28, "optB88-vdW": -0.05, "RPBE": 0.06, "range": "0.33 eV, 236% of their mean size (0.33 eV without RPBE)", "signs": "differ"}, "rates": {"about": "By transition-state theory, at kT/h over the highest in free energy of the top and the two sides, with no tunnelling, diffusion or count of equivalent paths. Where two fragments meet, a constant is per site, and is to be multiplied by both coverages. The adsorbate's atoms vibrate harmonically on a rigid slab, with imaginary modes and those under 50 cm⁻¹ raised to that, which understates the entropy of what is loosely bound. They leave out the layer's own vibrations and the entropy of its arrangements.", "°C": [200, 300, 400], "forward": {"rev-vdW-DF2_zero_point_change_to_the_top_eV": -0.08, "rev-vdW-DF2_prefactor_over_the_top_at_300_°C_per_s": "6.9e+12", "log10_rate_constant_per_s": {"rev-vdW-DF2": [9.2, 9.9, 10.4], "r²SCAN+rVV10": [8.3, 9.1, 9.7], "optB88-vdW": [10.7, 11.1, 11.4], "RPBE": [11.2, 11.5, 11.7], "range": [2.9, 2.4, 2.0], "range_without_RPBE": [2.4, 2.0, 1.7]}}, "backward": {"rev-vdW-DF2_zero_point_change_to_the_top_eV": 0.06, "rev-vdW-DF2_prefactor_over_the_top_at_300_°C_per_s": "1.7e+13", "log10_rate_constant_per_s": {"rev-vdW-DF2": [6.5, 7.8, 8.6], "r²SCAN+rVV10": [6.2, 7.5, 8.4], "optB88-vdW": [6.8, 8.0, 8.8], "RPBE": [7.2, 8.3, 9.1], "range": [1.0, 0.8, 0.7], "range_without_RPBE": [0.6, 0.5, 0.4]}}}, "in_rev-vdW-DF2": {"apart": {"CH3*": "C to 3 Rh", "CH2*": "C to 3 Rh; H to 1 Rh", "H*": "H to 3 Rh"}, "along_the_path": {"before": {"eV_against_the_top_on_the_structures_mesh": -0.36, "parting_C1–H2_Å": 1.15, "bonded": "C to 2 Rh; H to 1 Rh"}, "top": {"eV_against_the_top_on_the_structures_mesh": 0.0, "parting_C1–H2_Å": 1.67, "bonded": "C to 2 Rh; H to 1 Rh"}, "after": {"eV_against_the_top_on_the_structures_mesh": -0.38, "parting_C1–H2_Å": 2.87, "bonded": "C to 2 Rh; H to 3 Rh"}}, "at_the_top": {"bonds_to_the_slab_Å": {"C1–Rh(s)": [2.04, 2.08], "H2–Rh(s)": [1.59]}, "own_bonds_Å": {"C1–H3": 1.11, "C1–H4": 1.1}, "bader_charge_e": -0.19, "bader_charges_e": {"C1": -0.25, "H2": 0.01, "H3": 0.02, "H4": 0.03}, "work_function_eV": {"the_layer_alone": 4.39, "with_it": 4.48}, "wavenumbers_cm-1": "670i 118 352 367 545 616 814 951 1333 1970 2887 2950", "to_the_nearest_spectators_Å": ["H4–H(l) 2.41", "H3–H(l) 2.42", "H2–H(l) 2.53"], "structure_Å": "C1 0.00 0.00 1.55; H2 0.92 -1.39 1.61; H3 -0.82 -0.41 2.16; H4 0.70 0.55 2.20; Rh(s) 0.74 -1.22 0.04; Rh(s) -0.60 1.09 -0.07; H(l) 1.64 2.76 2.41; H(l) -1.30 -2.78 2.42; H(l) 3.26 -2.22 2.12"}}, "run_times": ["a search for a fragment's layers with the learned potential PET-MAD (120 atoms): 3,478 s on 16 vCPUs (AMD EPYC).", "anneals by molecular dynamics, and relaxations with a learned potential, and not DFT (88 atoms): 118 s on one shared H100.", "relaxations with a learned potential, and not DFT (88 atoms): 1 s on one shared H100.", "rev-vdW-DF2 relaxation of a slab in our DFT code, 5 runs (88 atoms): 44 to 117 s each on 16 vCPUs (AMD EPYC).", "rev-vdW-DF2 single point on a slab in our DFT code, with a search for lower electronic states, 3 runs (88 to 92 atoms): 54 to 252 s each on 16 vCPUs (AMD EPYC, Intel Xeon).", "a search for a fragment's poses with the learned potential PET-MAD (68 atoms): 104 s on 16 vCPUs (AMD EPYC).", "a search for a step's saddles with the learned potential PET-MAD, 2 runs (68 to 92 atoms): 450 to 1,047 s each on 16 vCPUs (AMD EPYC).", "a search for a fragment's poses among spectators with the learned potential PET-MAD (92 atoms): 400 s on 16 vCPUs (Intel Xeon).", "rev-vdW-DF2 search for a saddle and its ends in our DFT code, with the learned potential PET-MAD choosing the steps (92 atoms): 539 s on 16 vCPUs (AMD EPYC).", "r²SCAN+rVV10 single point on a slab in our DFT code, with a search for lower electronic states, 2 runs (88 to 92 atoms): 137 to 199 s each on 16 vCPUs (AMD EPYC, Intel Xeon).", "optB88-vdW single point on a slab in our DFT code, with a search for lower electronic states, 2 runs (88 to 92 atoms): 41 to 59 s each on 16 vCPUs (AMD EPYC).", "RPBE single point on a slab in our DFT code, with a search for lower electronic states, 2 runs (88 to 92 atoms): 28 to 46 s each on 16 vCPUs (AMD EPYC).", "rev-vdW-DF2 force constants of an adsorbate by finite differences in our DFT code (92 atoms): 644 s on 16 vCPUs (Intel Xeon)."]}